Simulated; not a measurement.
{"formula": "C12H13NO8", "space_group": "P-1", "property": "spin–orbit splittings at the band edges", "method": {"name": "r²SCAN with spin–orbit coupling", "program": "dft", "known_error": "In our tests on 11 semiconductors with no atom heavier than tellurium, r²SCAN's split-off energies were typically 5% under the measured ones (in Carrier and Wei, arXiv:cond-mat/0403409), while its gaps are usually too narrow, and its spin splittings have had only one test against measurement (Sakano et al., arXiv:1205.3005)."}, "notes": ["The bands, and so the gap, were made self-consistent with spin–orbit coupling, with no atom moved.", "The crystal has an inversion, which with time reversal keeps every level twofold, so no band's spins are split.", "Coordinates of k are in the reciprocal axes of the conventional cell.", "The remaining notes are on the crystal's structure and ground state.", "In a crystal of molecules, the gap in r²SCAN+rVV10 was typically 35 to 45% narrower than by G₀W₀ in our tests."], "structure": {"cell": {"a": 7.328, "b": 9.518, "c": 9.677, "alpha": 95.26, "beta": 96.89, "gamma": 111.75}, "sites": [["C", "2i", 0.2162, 0.3491, 0.107], ["C", "2i", 0.2388, 0.1626, 0.2633], ["C", "2i", 0.2426, 1.0017, 0.4443], ["C", "2i", 0.239, 0.2021, 0.1289], ["C", "2i", 0.2467, 0.0235, 0.2923], ["C", "2i", 0.2297, 0.621, 0.6944], ["C", "2i", 0.254, 0.1025, 0.0195], ["C", "2i", 0.2627, 0.7654, 0.1885], ["C", "2i", 0.2485, 0.1402, 0.8735], ["C", "2i", 0.2623, 0.9228, 0.1818], ["C", "2i", 0.2696, 0.967, 0.0486], ["C", "2i", 0.2595, 0.5226, 0.574], ["H", "2i", 0.0913, 0.4451, 0.8046], ["H", "2i", 0.0921, 0.6399, 0.6718], ["H", "2i", 0.1795, 0.7842, 0.3925], ["H", "2i", 0.1365, 0.4107, 0.5503], ["H", "2i", 0.2102, 0.6104, 0.9083], ["H", "2i", 0.2298, 0.2392, 0.3498], ["H", "2i", 0.2587, 0.068, 0.6842], ["H", "2i", 0.2819, 0.8906, 0.9641], ["H", "2i", 0.2689, 0.5779, 0.4798], ["H", "2i", 0.3388, 0.5144, 0.8436], ["H", "2i", 0.3523, 0.7325, 0.721], ["H", "2i", 0.3629, 0.5689, 0.1259], ["H", "2i", 0.3966, 0.5034, 0.6011], ["O", "2i", 0.0546, 0.356, 0.0752], ["O", "2i", 0.1775, 0.6873, 0.2787], ["O", "2i", 0.2024, 0.8669, 0.4808], ["O", "2i", 0.2349, 0.2587, 0.8454], ["O", "2i", 0.2554, 0.0333, 0.7805], ["O", "2i", 0.2759, 0.1135, 0.5334], ["O", "2i", 0.3424, 0.7151, 0.0991], ["O", "2i", 0.3864, 0.4689, 0.1363], ["N", "2i", 0.2178, 0.5434, 0.8218]], "relaxed_in": "r²SCAN+rVV10", "starting_structure": "a measured one from the Crystallography Open Database"}, "values": {"r²SCAN_gap_without_the_coupling_eV": 3.32, "r²SCAN_gap_with_the_coupling_eV": 3.32, "valence_top_at": "near k = (0.42, −0.63, 0.38)", "conduction_bottom_at": "zone-boundary point k = (0.5, −0.5, 0)", "valence_spin_splitting_meV": 0, "valence_spin_splitting_coefficient_α_eV_Å": 0, "conduction_spin_splitting_meV": 0, "conduction_spin_splitting_coefficient_α_eV_Å": 0}, "ground_state": {"method": "r²SCAN+rVV10", "program": "dft", "energy_above_hull_meV_per_atom": 145, "magnetic_order": "none"}, "notes_on_the_results": {"notes": ["Without the coupling, neither edge is a threefold level that lies clear of the other bands, so no split-off energy is given."]}, "run_times": {"this_property": ["r²SCAN single point, 2 runs (68 atoms): 11 s (18 k-points) and 44 s (72 k-points) on 16 vCPUs (Intel Xeon).", "r²SCAN single point with band energies, 2 runs (68 atoms, 18 k-points): 31 s (bands at 38 k-points) and 66 s (bands at 78 k-points) on 16 vCPUs (Intel Xeon).", "r²SCAN+SOC single point with band energies (68 atoms, 18 k-points, with a search for the band edges over many further k-points): 55 s on 16 vCPUs (Intel Xeon).", "Together these used 55 vCPU-minutes."]}}